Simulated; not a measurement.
{"formula": "La5NiSn2", "space_group": "Pbam", "property": "optical response and colour of a metal", "method": {"name": "r²SCAN", "program": "dft", "known_error": "In our tests on 21 metals, its reflectance near 633 nm missed the measured one by 4 percentage points in the median, but by 19 to 28 in copper, TiN and AuAl₂, and in an earlier test by 38 in VN."}, "notes": ["The spectrum is that of independent particles, without local fields or spin–orbit coupling. The free electrons' damping isn't calculated, but taken as 0.1 eV. The transitions between bands are smeared by 0.1 eV, and their lifetimes, which would smooth peaks and dips, are left out.", "A reflectance is a flat surface's at normal incidence, and the colour is that of its mirror reflection in daylight. They and ε are means over polarisations. The film is free-standing and has that mean ε, and the sunlight is AM1.5G. The sphere is far smaller than the wavelength, and a value for a range is a mean over photon energy.", "r²SCAN misplaces the f levels of La, so the transitions from or to them are unreliable.", "The lowest plasmon is taken as the first energy at which ε₁ rises through zero with an ε₂ under 2, or under 5 if that zero is sharp. The strongest peak of energy loss can lie far higher. Over 8 eV ε₁ often grazes zero, so the plasmon can be many eV wide, and another zero could have counted. Its energy hasn't been tested against measurement."], "caution": "The crystal's structure or ground state is in some doubt; see the notes after the results.", "structure": {"cell": {"a": 8.282, "b": 13.009, "c": 4.723}, "sites": [["La", "2a", 0, 0, 0], ["La", "4g", 0.1464, 0.2921, 0], ["La", "4h", 0.1732, 0.5609, 0.5], ["Ni", "2c", 0, 0.5, 0], ["Sn", "4h", 0.0704, 0.8302, 0.5]], "relaxed_in": "r²SCAN", "starting_structure": "a guess, made by putting other elements into another crystal's structure, and relaxing or resizing it with learned potentials"}, "values": {"unscreened_plasma_energy_of_free_electrons_eV": 1.73, "least_unscreened_plasma_energy_over_polarisations_eV": 1.11, "polarisation_of_plasmon_and_onset": "along c", "lowest_plasmon_eV": 12.01, "interband_onset_eV": null, "reflectance_percent": {"450 nm": 47, "550 nm": 50, "633 nm": 51, "650 nm": 52}, "permittivity_at_633_nm": {"ε1": 0.67, "ε2": 18}, "interband_ε2": {"0.5 eV": 46, "0.75 eV": 45, "1 eV": 30, "1.25 eV": 26, "1.5 eV": 23, "2 eV": 17, "3 eV": 12, "5 eV": 7.6}, "colour_CIELAB": {"L*": 76, "a*": 1, "b*": 3, "C*": 3}, "sunlight_absorbed_by_an_opaque_piece_percent": 47, "daylight_through_a_10_nm_film_percent": 28, "width_of_hyperbolic_range_eV": 0.0, "absorption_of_a_small_sphere_in_water_um2_per_um3": {"400 to 700 nm": 18, "700 to 1350 nm": 5.7}, "mean_interband_ε2_from_800_to_2500_nm": 33}, "ground_state": {"method": "r²SCAN", "program": "dft", "energy_above_hull_meV_per_atom": 0, "magnetic_order": "none", "kind_of_order_is_decided_in_this_method": false}, "notes_on_the_results": {"notes": ["The free electrons' plasma energy is 1.73 eV (1.2 along a, 1.1 along b and 2.5 along c). The plasmon is given for light polarised along c, where the crystal conducts best. That polarisation's ε₁ first rises through zero at 0.42 eV, but with an ε₂ of 61 that is too damped to count as a plasmon. The lowest zero that is sharp, or has little loss, is the plasmon at 12.01 eV.", "For light polarised along c, the ε₂ of the transitions between bands is already over 1 at 0.3 eV, the lowest energy that is looked at, so no onset is given. A clear window, in which it stays under 1 just above the plasmon, is looked for only where the plasmon lies under 5 eV.", "At 633 nm, by axis, ε is 3.1 + 19i along a, −0.51 + 18i along b and −0.55 + 16i along c.", "The absorption of a small sphere of it in water has no strong, clear peak between 0.5 and 5 eV, but rises to 67 μm² per μm³ by 5 eV. The sphere's plasmon needs ε₁ near −3.5 and a small ε₂.", "From 3.90 eV to 4.85 eV, ε₁ is negative for one polarisation and positive for another, and that is the widest of several such stretches. But to count as hyperbolic it has to be larger in size than ε₂ in both, and no such range is 0.05 eV wide. Within that stretch it comes nearest at 4.40 eV, where ε is −3.3 + 6.9i along a, −0.66 + 7.0i along b and 1.2 + 8.3i along c.", "The remaining notes are on the crystal's structure and ground state.", "The magnetic order is undecided, since the lowest states are too close to rank with confidence."]}, "run_times": {"this_property": ["r²SCAN single point with independent-particle optics (16 atoms, 112 k-points, 56-point k-mesh for the optics, 370 bands, k·p interpolation between the k-points): 7.5 min on 4 vCPUs (AMD EPYC)."]}}